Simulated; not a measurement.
{"formula": "BaSrTa2O7", "space_group": "Immm", "property": "thermal expansion", "method": {"name": "the quasi-harmonic approximation to first order (Grüneisen's relation), by finite displacements in r²SCAN", "program": "The DFT code for the forces and stresses, with our own scripts for the phonons and their sums", "known_error": "In our test of r²SCAN on 31 insulators without moments, mostly simple and all bonded in three dimensions, the mean coefficient near 300 K was typically 9% from the measured one, and nine in ten were within 20%, while the seven whose axes were compared, all uniaxial, were typically 1 × 10⁻⁶/K off along an axis and 4 at worst, which a crystal that expands more may exceed."}, "notes": ["The phonons are frozen waves at 6 special wavevectors, in supercells of up to 88 atoms, with the crystal pulled and pushed by up to 0.8%.", "The modes and the stiffness are kept as at 0 K, so above 300 K a real crystal's coefficient usually rises further than these do.", "The full quasi-harmonic approximation, which lets the crystal soften as it swells, tends to overshoot in insulators. Here the full approximation takes each frequency as a straight line in the strain. In our test on seven cubic crystals, a fifth to a third of its rise over the first-order value came from that simplification.", "The listed modes are at the volume of 0 K, and their Grüneisen parameters are for pressure from all sides. A single mode's is less sure than a group's, above all at a low frequency.", "Left out are defects, melting and other changes of phase, and any anharmonicity beyond the modes' shift with strain.", "A mean coefficient is over the directions, and at one temperature unless a range is named. The bulk moduli are Reuss's bound. Those at 0 and 300 K are the static lattice's at those temperatures' volumes, so they have only the softening that comes from swelling. The modes are grouped by frequency, and their Grüneisen parameters are weighted by heat capacity. Those, the thermal pressures and any compliances are at the volume of 0 K with zero-point motion, and the mean coefficient is the thermal pressure over three times the modulus there.", "Wavevectors q are in the reciprocal axes of the conventional cell.", "The values leave out spin–orbit coupling.", "The remaining notes are on the crystal's structure and ground state.", "The gap in r²SCAN is typically 20 to 30% too narrow, by our tests."], "caution": "Some of these results are doubtful; see the notes after them.", "values": {"mean_linear_expansion_at_300_K_1e-6_per_K": 9.1, "expansion_by_axis_at_300_K_1e-6_per_K": {"a": 4.8, "b": 6.5, "c": 16.0}, "thermal_pressure_by_axis_at_300_K_MPa_per_K": {"a": 3.3, "b": 3.5, "c": 3.1}, "compliances_at_0_K_per_TPa": {"S11": 3.48, "S22": 3.21, "S33": 7.87, "S12": -0.49, "S13": -1.55, "S23": -1.02}, "mean_linear_expansion_by_temperature_1e-6_per_K": {"100 K": 5.5, "200 K": 8.0, "300 K": 9.1, "400 K": 9.7, "500 K": 10.0, "700 K": 10.3, "1000 K": 10.5, "1300 K": null}, "mean_linear_expansion_from_300_to_1000_K_1e-6_per_K": 10.1, "fully_quasi_harmonic_expansion_at_300_K_1e-6_per_K": 9.7, "mean_gruneisen_parameter_at_300_K": 1.42, "mean_frequency_by_third_of_the_modes_cm-1": {"lowest": 113, "middle": 266, "highest": 579}, "gruneisen_parameter_by_third_of_the_modes": {"lowest": 1.9, "middle": 1.2, "highest": 0.9}, "part_of_mean_expansion_by_third_of_the_modes_1e-6_per_K": {"lowest": 4.9, "middle": 2.9, "highest": 1.3}, "thermal_pressure_at_300_K_MPa_per_K": 3.2, "zero_point_swelling_percent_of_volume": 0.59, "volume_at_300_K_Å3_per_atom": 14.6, "density_at_300_K_g_per_cm3": 7.23, "static_bulk_modulus_GPa": 122, "bulk_modulus_at_0_K_GPa": 118, "bulk_modulus_at_300_K_GPa": 115, "heat_capacity_at_constant_pressure_at_300_K_J_per_K_mol_atoms": 20.2, "specific_heat_at_300_K_J_per_g_K": 0.318, "calculated_wavevectors": [{"at": "q = (0, 0, 1)", "percent_of_zone": 12.5, "modes_as_cm-1_and_gruneisen_parameter": [[26, 0.9], [38, 3.4], [57, 2.5], [58, 3.9], [59, 1.9], [64, 4.2], [64, 3.9], [73, 4.3], [76, 2.9], [88, 2.3], [89, 3.0], [89, 1.0], [96, 1.9], [102, 1.2], [111, 0.9], [116, 2.1], [124, 3.3], [125, 1.8], [144, 2.3], [154, 2.1], [163, 3.9], [163, 1.3], [174, 2.69], [186, 1.66], [187, 1.45], [192, 1.82], [208, 1.43], [208, 0.73], [209, 1.5], [211, 3.03], [231, 2.41], [247, 0.76], [253, 1.44], [266, 1.66], [271, 1.74], [288, 0.93], [288, 2.16], [292, 0.76], [298, 0.6], [318, 0.94], [320, 0.82], [322, 1.19], [325, 0.91], [338, 0.62], [341, 0.81], [347, 0.13], [360, 0.2], [403, 0.51], [428, 0.29], [437, 0.74], [438, 0.51], [482, 0.55], [495, 1.39], [509, 1.81], [537, 1.52], [540, 1.42], [557, 1.24], [560, 1.29], [571, 1.11], [654, 1.14], [687, 1.09], [691, 0.9], [810, 0.75], [812, 0.75], [859, 0.68], [860, 0.67]]}, {"at": "q = (0, 1/2, 1/2)", "percent_of_zone": 12.5, "modes_as_cm-1_and_gruneisen_parameter": [[48, 2.6], [54, 3.8], [59, 3.3], [62, 3.6], [64, 1.8], [65, 4.0], [74, 4.1], [74, 1.1], [79, 2.6], [82, 2.7], [94, 2.9], [95, 1.1], [103, 3.8], [118, 1.7], [118, 2.2], [124, 2.0], [130, 1.1], [132, 1.8], [147, 1.4], [150, 1.4], [160, 1.4], [173, 1.54], [176, 0.71], [183, 1.62], [197, 3.15], [209, 3.83], [210, 2.92], [224, 1.96], [235, 0.26], [253, 0.66], [258, 0.91], [264, 1.84], [267, 0.54], [267, 0.81], [270, 2.0], [273, 1.68], [281, 1.18], [289, 0.56], [299, 1.5], [306, 1.32], [320, 0.61], [321, 0.18], [329, 1.11], [342, 0.97], [350, 0.18], [358, 0.46], [378, 0.39], [382, 0.37], [421, 0.63], [429, 0.68], [438, 0.41], [478, 0.56], [518, 1.22], [522, 1.6], [525, 1.36], [532, 1.52], [546, 1.4], [553, 1.36], [637, 1.15], [641, 1.13], [732, 0.94], [734, 0.94], [812, 0.75], [827, 0.72], [830, 0.7], [846, 0.66]]}, {"at": "q = (1/4, 0, 3/4)", "percent_of_zone": 25.0, "modes_as_cm-1_and_gruneisen_parameter": [[52, -0.6], [61, 1.8], [62, 4.4], [71, 2.2], [74, 5.4], [89, 2.9], [93, 0.9], [96, 1.3], [100, 1.4], [107, 2.2], [108, 2.2], [119, 1.7], [122, 1.2], [127, 1.7], [131, 1.2], [135, 1.4], [150, 0.8], [151, 1.4], [161, -0.1], [163, 1.9], [172, 1.13], [179, 1.47], [182, 1.45], [184, 1.62], [195, 2.11], [208, 2.98], [219, 1.69], [224, 2.5], [228, 1.82], [229, 1.22], [249, 0.93], [254, 0.89], [259, 1.86], [269, 0.76], [272, 0.6], [278, 0.34], [282, 0.68], [284, 0.78], [297, 0.91], [321, 0.94], [329, 0.78], [347, 0.92], [355, 0.56], [366, 0.22], [373, 0.9], [396, 0.68], [409, 0.49], [412, 0.57], [428, 0.49], [442, 0.59], [456, 0.56], [475, 0.54], [478, 1.5], [517, 1.29], [544, 1.34], [560, 1.18], [573, 1.6], [583, 1.5], [640, 1.24], [657, 1.16], [683, 1.12], [723, 1.02], [811, 0.82], [825, 0.8], [878, 0.69], [878, 0.69]]}, {"at": "q = (1/4, 1/2, 1/4)", "percent_of_zone": 25.0, "modes_as_cm-1_and_gruneisen_parameter": [[64, 5.2], [66, 4.5], [80, 1.4], [82, 1.1], [83, 1.0], [86, 1.0], [91, 1.4], [93, 1.0], [102, 2.0], [108, 1.2], [112, 1.9], [118, 2.3], [124, 2.0], [144, 1.6], [146, 1.7], [147, 0.8], [150, 1.5], [150, 1.4], [156, 0.6], [174, 1.29], [180, 1.45], [183, 1.82], [189, 0.99], [198, 1.38], [202, 0.89], [202, 1.16], [209, 2.25], [211, 1.61], [224, 1.48], [229, 0.87], [233, 1.41], [237, 1.1], [239, 1.3], [266, 0.96], [271, 1.65], [279, 0.98], [288, 1.2], [295, 1.26], [309, 0.67], [324, 0.89], [335, 0.55], [347, 0.79], [362, 0.83], [375, 0.84], [392, 0.46], [393, 0.39], [393, 0.35], [408, 0.67], [428, 0.62], [432, 0.62], [452, 0.5], [473, 0.52], [495, 1.32], [499, 1.35], [568, 1.43], [581, 1.34], [582, 1.48], [591, 1.4], [648, 1.18], [650, 1.16], [705, 1.04], [707, 1.04], [843, 0.76], [849, 0.74], [853, 0.73], [860, 0.71]]}, {"at": "q = (1/2, 0, 1/2)", "percent_of_zone": 12.5, "modes_as_cm-1_and_gruneisen_parameter": [[52, 3.2], [56, 4.7], [72, 0.2], [74, -1.0], [78, 1.6], [83, 1.9], [95, 2.9], [96, 2.5], [101, 1.0], [109, 1.4], [114, 0.4], [115, -1.0], [130, 1.6], [131, 1.5], [136, 2.2], [136, 1.4], [139, 1.2], [139, 1.2], [150, 2.3], [156, 1.4], [168, 3.0], [188, 1.55], [196, 0.89], [202, 1.88], [208, 1.47], [217, 2.29], [217, 1.77], [222, 2.69], [222, 1.58], [232, 1.37], [242, 0.68], [249, 1.2], [270, 2.17], [271, 0.66], [282, 0.84], [319, 1.02], [321, 0.07], [326, 0.12], [334, 1.15], [335, 0.61], [340, 0.11], [350, 0.46], [368, 0.63], [380, 0.51], [395, 0.49], [409, 0.63], [411, 0.81], [438, 0.36], [443, 0.53], [444, 0.59], [456, 1.83], [456, 0.47], [484, 0.56], [491, 1.38], [531, 1.48], [548, 1.29], [594, 1.56], [600, 1.51], [671, 1.16], [672, 1.17], [673, 1.16], [676, 1.14], [841, 0.83], [844, 0.82], [894, 0.71], [896, 0.71]]}, {"at": "q = (1/2, 1/2, 0)", "percent_of_zone": 12.5, "modes_as_cm-1_and_gruneisen_parameter": [[59, 5.6], [63, 5.7], [75, 0.6], [82, 1.4], [91, 1.1], [94, 0.8], [105, 1.8], [107, 0.9], [117, 1.1], [123, 1.4], [125, 1.5], [127, 1.5], [130, 1.3], [145, 1.6], [146, 2.4], [149, 1.8], [150, 1.7], [152, -0.6], [156, -0.4], [176, 1.34], [179, 1.27], [181, 0.95], [193, 1.77], [199, 1.51], [201, 1.77], [205, 1.9], [206, 1.31], [207, 2.71], [218, 1.19], [224, 1.29], [234, 1.0], [253, 1.05], [267, 1.9], [270, 1.35], [281, 0.49], [287, 0.49], [299, 0.84], [316, 0.97], [335, 0.54], [350, 0.75], [350, 0.88], [372, 0.37], [381, 1.16], [394, 0.77], [395, 0.65], [403, 0.18], [405, 0.14], [431, 0.64], [432, 0.45], [439, 0.59], [470, 0.57], [472, 0.49], [475, 1.5], [478, 1.51], [570, 1.44], [582, 1.34], [591, 1.5], [598, 1.43], [669, 1.16], [669, 1.14], [675, 1.17], [676, 1.15], [866, 0.76], [868, 0.76], [873, 0.74], [875, 0.74]]}]}, "measured": ["Measured: volume 14.35 Å³/atom (diffraction)."], "structure": {"cell": {"a": 3.993, "b": 7.838, "c": 20.294}, "sites": [["Ba", "4i", 0, 0, 0.2378], ["Sr", "2a", 0, 0, 0], ["Sr", "2d", 0.5, 0, 0.5], ["Ta", "8l", 0, 0.2519, 0.3972], ["O", "4h", 0, 0.2129, 0.5], ["O", "4i", 0, 0, 0.3877], ["O", "4j", 0.5, 0, 0.0795], ["O", "8l", 0, 0.2464, 0.0924], ["O", "8l", 0, 0.2964, 0.3072]], "relaxed_in": "r²SCAN", "starting_structure": "a measured one from the Crystallography Open Database"}, "ground_state": {"method": "r²SCAN", "program": "dft", "energy_above_hull_meV_per_atom": 0, "magnetic_order": "none"}, "notes_on_the_results": {"notes": ["As a check, a set that samples the zone more coarsely (3 special wavevectors, in supercells of up to 88 atoms) gives a mean coefficient of 9.2 × 10⁻⁶/K and a mean Grüneisen parameter of 1.44, both at 300 K. Along an axis the two sets' coefficients differ by up to 1.3 × 10⁻⁶/K. Both sets were chosen by the learned potentials PET-OMAD and PET-MAD, which give 11.8 and 8.3 × 10⁻⁶/K for the mean coefficient at 300 K, on structures that the potentials relaxed and DFT didn't.", "By 1300 K its length along an axis has changed by over 1.7%, beyond which this first-order theory isn't trusted. At face value, and if the crystal stays solid, its mean coefficient is 10.6 × 10⁻⁶/K at 1300 K, which isn't counted as a result.", "In the coarser set of wavevectors, the Grüneisen parameters of the groups of modes differ by up to 0.03, and their mean frequencies by up to 3%.", "Modes with a negative Grüneisen parameter cancel under 1% of what the rest adds to the mean coefficient. In the coarser set that share is 1%.", "In DFT the crystal has no imaginary mode at the wavevectors that were calculated for these numbers, near the volume that zero-point motion gives it. It is stable throughout the zone in the learned potentials PET-OMAD, PET-MAD and PET-OMat, on structures that the potentials relaxed and DFT didn't.", "A separate calculation of its harmonic spectrum, by frozen waves, found no imaginary mode at its own wavevectors."]}, "run_times": {"this_property": ["The learned potential PET-OMAD, relaxation, and quasi-harmonic phonons in supercells (22-atom unit cell): 7.5 min on 4 vCPUs (AMD EPYC).", "The learned potential PET-MAD, relaxation, and quasi-harmonic phonons in supercells (22-atom unit cell): 13 min on 4 vCPUs (AMD EPYC).", "The learned potential PET-OMat, relaxation, and quasi-harmonic phonons in supercells (22-atom unit cell): 7.7 min on 4 vCPUs (AMD EPYC).", "r²SCAN single point, 36 runs (22 atoms, 64 k-points): 16 to 21 s each on 4 vCPUs (AMD EPYC), summing to 11 min.", "r²SCAN single point, 750 runs: from 17 s (44 atoms, 30 k-points) to 85 s (88 atoms, 18 k-points) on 16 vCPUs (AMD EPYC), summing to 8.9 h.", "Together these used 145 vCPU-hours."]}}